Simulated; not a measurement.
{"formula": "Hf2MnFe3", "space_group": "R-3m", "property": "surface energy and work function", "of": {"face": "(0 1 -1 2)", "terminations": ["MnFe, with Hf at 0.88 Å beneath it as cut", "Hf, with 2 Fe at 0.88 Å beneath it as cut"]}, "method": {"name": "r²SCAN on a slab", "program": "dft", "known_error": "In our r²SCAN tests on four faces of Fe and Ni, work functions were 0.25 to 1.0 eV too low, and Fe's mean surface energy matched measurement; other magnets' are untested."}, "notes": ["The slab was started in the crystal's magnetic order, and no other was tried at the face.", "The surface stress is rough: in our test on one face of a metal, it went from 0.8 to 1.9 N/m with the mesh and the thickness.", "The moments are sizes, for each element's outermost atoms, however deep those lie. Each is within a sphere whose radius is about 0.4 of its atom's shortest bond, so a change in that bond at the face changes the value by that alone.", "The cut breaks 28.1 Hf–Fe (2.92 to 2.96 Å), 12.1 Hf–Mn (2.91 Å), 8.0 Fe–Fe (2.48 Å), 8.0 Hf–Hf (3.04 to 3.09 Å) and 8.0 Mn–Fe (2.51 Å) bonds per nm², for the two new faces together.", "The slab's two sides differ, so its energy and stress are their means, and any pair of numbers is in the order of the terminations.", "The slab is bare and stoichiometric. A learned potential (PET-OMat) chose its cut and starting positions, from which r²SCAN relaxed it, with its middle held. A reconstruction may have been missed, and no other thickness was tried.", "The values leave out spin–orbit coupling.", "The remaining notes are on the crystal's structure and ground state.", "r²SCAN puts the magnetic metals Cr, Fe and Co too low in energy beside many of their compounds, so one that has been made can seem unstable, most of all where that element is among its competing phases.", "r²SCAN can give a metal moments that are too large, or that the real one lacks, and can choose the wrong order."], "values": {"mean_surface_energy_J_per_m2": 2.62, "work_function_eV": [3.94, 3.54], "mean_tensile_surface_stress_averaged_over_directions_N_per_m": 1.1, "outer_atoms_move_out_from_slab_middle_A": [{"Fe": -0.16, "Mn": 0.02}, {"Hf": -0.15}], "moment_within_spheres_of_topmost_atoms_μB": [{"Fe": 2.67, "Mn": 3.58, "Hf": 0.61}, {"Fe": 2.79, "Mn": 2.73, "Hf": 0.54}], "their_moment_within_spheres_in_the_crystal_μB": [{"Fe": 2.37, "Mn": 2.73, "Hf": 0.64}, {"Fe": 2.37, "Mn": 2.73, "Hf": 0.64}]}, "structure": {"cell": {"a": 4.951, "c": 12.396}, "sites": [["Hf", "6c", 0, 0, 0.3755], ["Mn", "3a", 0, 0, 0], ["Fe", "9d", 0.5, 0, 0.5]], "relaxed_in": "r²SCAN", "starting_structure": "a calculated one from the Alexandria database", "slab": {"atoms": 18, "thickness_A": 10.6, "surface_cell": {"a": 4.95, "b": 5.02, "gamma": 90.0}}}, "ground_state": {"method": "r²SCAN", "program": "dft", "energy_above_hull_meV_per_atom": 14, "magnetic_order": "ferrimagnetic"}, "notes_on_the_results": {"notes": ["Another cut of this face gives 2.61 J/m², as the mean of its two sides.", "Another cut of this face gives 2.57 J/m²."]}, "run_times": {"this_property": ["The learned potential PET-OMat, first guess at the structure, which DFT may not use (6 atoms): 7 s on 4 vCPUs (AMD EPYC).", "The learned potential PET-OMat, screening and relaxations of candidate slabs, 4 runs (at most 96 atoms): from 28 s (1 face) to 2.2 min (12 faces) on 16 vCPUs, summing to 4.1 min.", "r²SCAN relaxation in a fixed cell, 6 runs (spin-polarised, cell with vacuum, 5 steps): from 46 s (18 atoms, 64 k-points) to 6.4 min (36 atoms, 36 k-points) on 16 vCPUs, summing to 20 min.", "r²SCAN single point, 12 runs (spin-polarised): from 37 s (6 atoms, 1,936 k-points) to 6.2 min (36 atoms, 77 k-points, cell with vacuum) on 16 vCPUs, summing to 29 min.", "Together these used 14 vCPU-hours.", "These runs were for 6 cuts of its faces together."]}}